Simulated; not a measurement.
{"formula": "PbTiO3", "space_group": "P4mm", "property": "core-level binding energy in X-ray photoemission", "of": {"line": "O 1s"}, "method": {"name": "HSE06 without the valence electrons' spin–orbit coupling, with a core electron taken out of one atom in a supercell of 40 atoms, and the valence electrons relaxed (ΔSCF)", "program": "dft", "known_error": "In our tests without moments, this calculation in HSE06 missed 25 measured lines of B to Ti by 0.45 eV on average, mostly on the low side."}, "notes": ["The hole leaves the supercell charged. The DFT code adds 0.43 eV for its periodic images, with the electrons' permittivity of 5.7 to 6.0 that it gives in r²SCAN.", "Counted from the valence band's top, an energy tells as much of that top as of the atom's charge, and a spectrum that is counted from the Fermi level would lie higher.", "The sites of O are numbered as the structure lists them, and a value without a site is the mean over its atoms.", "The energies are the calculation's own, with no measured line to set their scale. In the supercell, the DFT code's search for a lower state of the electrons was off. Satellites, vibrations and surfaces are left out.", "The remaining notes are on the crystal's structure and ground state.", "The gap in r²SCAN is typically 20 to 30% too narrow, by our tests."], "caution": "The crystal's structure or ground state is in some doubt; see the notes after the results.", "structure": {"cell": {"a": 3.842, "c": 4.486}, "sites": [["Pb", "1a", 0, 0, 0], ["Ti", "1b", 0.5, 0.5, 0.4515], ["O", "1b", 0.5, 0.5, 0.8397], ["O", "2c", 0.5, 0, 0.3486]], "relaxed_in": "r²SCAN", "starting_structure": "a measured one from the Crystallography Open Database"}, "values": {"binding_energy_from_the_valence_band_top_eV": 527.34, "binding_energy_from_the_valence_band_top_by_site_eV": {"O1": 527.37, "O2": 527.33}, "counted_from": "the valence band's top"}, "ground_state": {"method": "r²SCAN", "program": "dft", "energy_above_hull_meV_per_atom": 0, "magnetic_order": "none"}, "notes_on_the_results": {"notes": ["The same calculation in plain r²SCAN gives a mean of 528.41 eV. Part of that difference is the core's own, and alike in all of the element's crystals.", "The remaining notes are on the crystal's structure and ground state.", "Its cell's c ends 8% longer than in the measured structure from which it began, which is beyond the usual error."]}, "run_times": {"this_property": ["HSE06 single point (5 atoms, 64 k-points): 7 s on 16 vCPUs (AMD EPYC).", "r²SCAN DFPT permittivity and Born charges with their ground state (5 atoms, 256 k-points, 256-point k-mesh for the density and further k-points of its own for the field's response): 9 s on 4 vCPUs (AMD EPYC).", "pydefect, image-charge correction: 2 s on 4 vCPUs (AMD EPYC).", "HSE06 ΔSCF core-level binding energy from a ground state and a spin-polarised core-hole run, 2 runs (40 atoms, 2×2×2 k-mesh): 4.8 to 6.1 min each on 16 vCPUs (AMD EPYC).", "r²SCAN single point (5 atoms, 64 k-points): 4 s on 4 vCPUs (AMD EPYC).", "r²SCAN ΔSCF core-level binding energy from a ground state and a spin-polarised core-hole run, 2 runs (40 atoms, 2×2×2 k-mesh): 24 to 28 s each on 16 vCPUs (AMD EPYC).", "Together these used 3.2 vCPU-hours."]}}